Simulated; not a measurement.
{"formula": "Rh2As", "space_group": "Fm-3m", "property": "electron–phonon coupling and superconductivity", "method": {"name": "Harmonic phonons and their coupling to the electrons by linear response in r²SCAN, without spin–orbit coupling, and then the isotropic Eliashberg equations, with an assumed μ* of 0.13, the conventional value (arXiv:cond-mat/9604124), which we take at the phonons' root mean square energy", "program": "dft", "known_error": "In our tests on 39 superconductors it gave 0.3 to 5.5 times the measured transition temperature, and typically 1.3 times, on 20 its λ was typically 1.5 times the value inferred from experiment, and a few metals that hardly superconduct, or don't, got transitions of up to 12 K."}, "notes": ["The mesh of phonons stands for a supercell 12 Å wide. The electrons' smearing of 0.4 eV, with which the phonons were calculated, can hide a weak charge-density wave. For the sums over the Fermi surface, the phonons and their coupling were interpolated onto a much denser mesh.", "A transition temperature of zero means that none was found down to 0.1 K."], "caution": "Some of these results are doubtful; see the notes after them.", "values": {"electron_phonon_coupling_lambda": 0.16, "lambda_by_the_element_that_moves": {"Rh": 0.12, "As": 0.05}, "three_lowest_branches_share_of_lambda_percent": 58, "most_strongly_coupled_share_of_the_zone_that_gives_half_of_lambda_percent": 43, "superconducting_temperature_K": 0.0, "superconducting_temperature_at_other_mu_star_K": {"0.10": 0, "0.16": 0}, "superconducting_temperature_anisotropic_K": 0.0, "sommerfeld_coefficient_with_phonon_enhancement_mJ_per_K2_per_mol_of_formula_units": 2.8, "states_of_both_spins_at_fermi_level_per_eV_per_atom": 0.34, "plasma_energy_eV": 6.3, "root_mean_square_fermi_speed_1e6_m_per_s": 0.83, "coupling_weighted_logarithmic_mean_phonon_energy_meV": 17, "coupling_weighted_root_mean_square_phonon_energy_meV": 20, "lambda_times_mean_square_phonon_energy_meV2": 66, "phonon_energy_below_which_half_of_lambda_lies_meV": 16, "highest_phonon_energy_meV": 33}, "structure": {"cell": {"a": 5.692}, "sites": [["Rh", "8c", 0.25, 0.25, 0.25], ["As", "4a", 0, 0, 0]], "relaxed_in": "r²SCAN", "starting_structure": "a calculated one from the Materials Project"}, "ground_state": {"method": "r²SCAN", "program": "dft", "energy_above_hull_meV_per_atom": 0, "magnetic_order": "none"}, "notes_on_the_results": {"notes": ["With an eighth of the points on the mesh for the Fermi surface, λ comes out within 1%. The full mesh's density of states is within 3% of the converged one. The phonons' own mesh wasn't refined. The phonons were calculated directly at none of the wavevectors that would double the primitive cell, so an instability there could be missed."]}, "run_times": {"this_property": ["r²SCAN single point (3 atoms, 6×6×6 k-mesh): 4 s on 4 vCPUs (AMD EPYC).", "r²SCAN relaxation, 2 runs (3 atoms): 9 s (9×9×9 k-mesh, 4 steps) and 12 s (17×17×17 k-mesh, 3 steps) on 4 vCPUs (AMD EPYC).", "r²SCAN DFPT electron–phonon coupling with its ground state, Boltzmann resistivity and Eliashberg equations (3 atoms, 9×9×9 k-mesh, 3×3×3 q-mesh, 24×24×24 fine k- and q-mesh): 3.3 min on 16 vCPUs (AMD EPYC).", "Together these used 55 vCPU-minutes."]}}